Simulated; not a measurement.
{"fragment": "SiCl", "formula": "SiCl", "covered_by": "F*, 20 in the cell, or 14.8 a nm²", "face": "Mo₃Si(110)", "about": "Part of a network of reactions for the thermal atomic layer deposition of Mo3Si on itself. The slab was cut from the crystal at rev-vdW-DF2's lattice (a = 4.891 Å), and is 6.7 Å thick, with its lowest 44% of atoms held and Si outermost. In rev-vdW-DF2 it had the lowest surface energy of 15 endings of 5 low-index faces that aren't polar, each in its smallest cell, at chemical potentials midway between those of the film's equilibria with its two neighbouring solids. In rev-vdW-DF2's tests of this slab with Cl, CO and an adatom, a finer k-mesh than the energies' moved an energy of adsorption by up to 0.008 eV (0.5%), a wider cell (where the site was the same) by 0.005 eV (0.3%), and more held layers by 0.05 eV (3.1%), where the percentages are of those energies' mean size.", "method": "Plane-wave PAW DFT in our DFT code. rev-vdW-DF2 made the structures and vibrations, from starts that learned potentials proposed, and r²SCAN+rVV10, optB88-vdW and RPBE are single points on those structures. optB88-vdW is close kin to rev-vdW-DF2, so their agreement shows little. RPBE has no dispersion, so it binds large fragments too weakly, to the slab and to each other. A star marks what is adsorbed. Energies are electronic, with no zero-point energy unless they say so. PET-MAD ran with D3 dispersion. The slab is Mo48Si24, with its lowest 32 atoms held, in a cell of 1.35 nm² by 22.5 Å, with a dipole correction. Its k-mesh is 2×2 shifted for structures and 3×3 shifted for energies, which are extrapolated from a Gaussian smearing of 0.2 eV. Each energy had a search for lower electronic states. rev-vdW-DF2's also tested for a magnet, and the other methods have spin only where it found one. In a bond or a structure the slab's atoms are marked (s) and the layer's (l), and z is from the slab's highest atom under the layer alone. Atoms count as bonded within 1.22 times the sum of their covalent radii plus 0.1 Å, and hollows of different stacking aren't told apart. Wavenumbers are with the slab held still, so by the reduced mass the stretch of a bond to one of its atoms is too low, by up to about half where that atom is much the lighter. The layer is held still too, so the stretch of a heavy atom's bond to one of its light atoms can be several times too low. The layer's copies are spectators, and whatever the equation names is added to them. Every structure has that same count, which stay whole on the slab but are arranged anew, and its energy is taken against the layer alone, as its own search arranged it, which needn't be the lowest way. What is added can squeeze the spectators into the rest of a small cell, which can cost more than on a wide face at this coverage. Only a metal atom that is added, bare or in a complex, may bond to spectators, and not if one of its ligands is their like. Any other bond to one counts as another species, and so as another step. Whether such a layer would form, or last at a process's temperature, isn't tested here.", "the_layer_alone_in_rev-vdW-DF2": {"copies_by_their_bonds": {"F to 1 Mo and 1 Si": 13, "F to 1 Si": 7}, "it_rebuilds_the_face": "It moves atoms of the slab by up to about 1.2 Å."}, "known_errors": ["Against 9 binding energies of H, O and small molecules on Ru, Rh and Ir, derived from measurements, the mean absolute error was 0.33 eV (29% of the mean size) in rev-vdW-DF2, 0.49 (43%) in r²SCAN+rVV10, 0.33 (29%) in optB88-vdW and 0.29 (25%) in RPBE. In rev-vdW-DF2, all of them were too strong. RPBE's error is mostly that of NH₃ and two alkanes, which it binds too weakly or not at all. In rev-vdW-DF2, 7 differences between them of over 0.2 eV (0.61 on average) were 25% off, and 100% had the right sign. So rev-vdW-DF2 missed our pass mark (0.2 eV and 25%, with differences under 50% off and 85% right in sign). Trends between faces are barely tested. No measured case had a halogen, a precursor or a large ligand, or was on Mo or a compound.", "That check is of clean faces. Among spectators only two values were checked, water's binding among O on Ru and CO's barrier to burning among O on Rh (with 0.44 of a layer, against the measured 0.5), and the mean absolute error was 0.18 eV (20% of the mean size) in rev-vdW-DF2, 0.33 (37%) in r²SCAN+rVV10, 0.18 (21%) in optB88-vdW and 0.27 (30%) in RPBE. These are too few for a pass.", "A lower arrangement may exist. A fragment that is no step's reactant has seldom had such a start.", "Of 161 random states and tops on covered faces, a search twice as long from another seed found one lower by over 0.1 eV for 29 (18%), by 1.12 eV at most, and only a higher one for 25. It found one for 1 of the 2 that had none.", "In 14 random cases with no spin in the narrower cells, VASP's r²SCAN+rVV10 gave the saddles' heights over their two ends within 0.008 eV of this program's on average (1.0% of their mean size), and 0.04 eV at worst."], "search": "The learned potential PET-MAD relaxed 120 starts, and then 64 changes to the lowest. One more had DFT's state on the clean face, held while the spectators settled. Some were set aside, as a spectator rose out of contact with the slab (40 starts); it bonded to a spectator (20 starts); one of the slab's atoms left its site (17 starts); it broke up (2 starts). Another learned potential relaxed the lowest again. DFT relaxed 6 of the proposed structures.", "reaction": "SiH4(g) + HCl(g) → SiCl* + 2.5 H2(g)", "its_energy_eV": {"covered": {"rev-vdW-DF2": -0.69, "r²SCAN+rVV10": -0.67, "optB88-vdW": -0.74, "RPBE": -0.02, "range": "0.72 eV, 136% of their mean size (0.07 eV without RPBE)", "signs": "too near zero to tell"}, "clean": {"rev-vdW-DF2": -1.5, "r²SCAN+rVV10": -1.52, "optB88-vdW": -1.42, "RPBE": -1.09}}, "rise_from_the_clean_face_eV": {"rev-vdW-DF2": 0.81, "r²SCAN+rVV10": 0.85, "optB88-vdW": 0.68, "RPBE": 1.07, "range": "0.39 eV, 46% of their mean size (0.17 eV without RPBE)", "signs": "agree"}, "in_rev-vdW-DF2": {"bonded": "Si to 2 Mo and 2 Si", "bonded_on_the_clean_face": "Si to 2 Mo and 2 Si", "bonds_to_the_slab_Å": {"Si1–Mo(s)": [2.43, 2.46], "Si1–Si(s)": [2.59, 2.66]}, "own_bonds_Å": {"Si1–Cl2": 2.02}, "bader_charge_e": 0.14, "bader_charges_e": {"Si1": 0.79, "Cl2": -0.65}, "work_function_eV": {"the_layer_alone": 6.29, "with_it": 6.08}, "wavenumbers_cm-1": "89 92 210 232 272 613", "to_the_nearest_spectators_Å": ["Si1–F(l) 2.54", "Si1–F(l) 2.71", "Si1–F(l) 3.08"], "structure_Å": "Si1 0.00 0.00 0.57; Cl2 -0.32 -0.16 2.56; Mo(s) -1.64 -0.09 -1.26; Mo(s) 1.44 0.22 -1.37; Si(s) -0.68 -2.40 -0.37; Si(s) -0.19 2.26 -0.68; F(l) -0.08 2.51 0.95; F(l) 0.89 -2.56 0.37; F(l) -3.06 0.35 0.56"}, "notes_on_the_results": {"doubts": ["SiCl*, with the layer, moves an atom of the slab by about 1.39 Å, so it doesn't simply lie on the face as that was cut."]}, "run_times": ["a search for a fragment's layers with the learned potential PET-MAD (104 atoms): 5,550 s on 16 vCPUs (AMD EPYC).", "anneals by molecular dynamics, and relaxations with a learned potential, and not DFT (92 atoms): 136 s on one shared H100.", "relaxations with a learned potential, and not DFT, 2 runs (92 to 94 atoms): 1 to 2 s each on one shared H100.", "rev-vdW-DF2 relaxation of a slab in our DFT code, 11 runs (92 to 94 atoms): 64 to 236 s each on 16 vCPUs (AMD EPYC, Intel Xeon).", "rev-vdW-DF2 single point on a slab in our DFT code, with a search for lower electronic states, 3 runs (92 to 94 atoms): 34 to 366 s each on 16 vCPUs (AMD EPYC, Intel Xeon).", "a search for a fragment's poses with the learned potential PET-MAD (74 atoms): 114 s on 16 vCPUs (AMD EPYC).", "a search for a fragment's poses among spectators with the learned potential PET-MAD (94 atoms): 1,612 s on 16 vCPUs (Intel Xeon).", "a search for spectators' places around a held fragment with the learned potential PET-MAD (94 atoms): 597 s on 16 vCPUs (Intel Xeon).", "r²SCAN+rVV10 single point on a slab in our DFT code, with a search for lower electronic states, 2 runs (92 to 94 atoms): 359 to 704 s each on 16 vCPUs (Intel Xeon).", "optB88-vdW single point on a slab in our DFT code, with a search for lower electronic states, 2 runs (92 to 94 atoms): 79 to 87 s each on 16 vCPUs (AMD EPYC).", "RPBE single point on a slab in our DFT code, with a search for lower electronic states, 2 runs (92 to 94 atoms): 45 to 63 s each on 16 vCPUs (AMD EPYC).", "rev-vdW-DF2 force constants of an adsorbate by finite differences in our DFT code (94 atoms): 397 s on 16 vCPUs (Intel Xeon)."]}